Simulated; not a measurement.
{"material": "amorphous Ga₉₁Mg₉ oxide", "family": "amorphous oxide semiconductors", "design": {"base": "Ga", "second": "Mg", "second_percent": 9, "third": null, "third_percent": 0, "fourth": null, "fourth_percent": 0}, "nominal_atomic_percent": {"Ga": 37.07, "Mg": 3.67, "O": 59.27}, "method": "One cell of this glass, which learned potentials quenched from the melt and DFT then relaxed. One cell's values scatter about the glass's. Springs kept the hot anions from pairing. So fast a quench leaves more disorder than a real glass has, and the composition may really crystallise or unmix. VASP then calculated the cells in r²SCAN+rVV10 at one k-point, without spin. A cell counts as relaxed if no force is over 0.15 eV/Å. A learned potential proposes how the ions follow a strain or a field, and directions in which it slides are pinned. That can leave one cell's modulus a fifth too high. The moduli are Voigt's averages, an upper bound. Neighbours are counted within 1.32 times the cation's usual distance to its three nearest anions, and their means are over the cations. The mean bond length averages each kind of bond's median. The formation energy is from the elements' crystals and molecules, whose runs had their own cutoff and k-meshes, with no correction. The electrons' responses are plain r²SCAN's. The spectrum is of independent electrons on a finer mesh, with the empty bands raised by HSE06's shift. Tauc's line is fitted where α is 30,000 to 200,000 per cm, and no gap is given where it ends well below the cells' lowest transitions. The index is at 633 nm, from ε∞ in a finite field, with that spectrum's dispersion.", "check_against_measurements": {"summary": "Against measurements on dense films and bulk glasses of oxides and oxynitrides, this method's mean error, and its root-mean-square error in a change, were: density 1% low and 5% (45 cases); Young's modulus 18% low and 21% (29 cases); index 1% high and 3% (34 cases); dielectric constant κ 3% low and 37% (76 cases); Tauc gap 13% low and 23% (31 cases, and 1 with no value). Over amorphous materials of all sorts, they were 1% high and 2% for 50 bond lengths, and 1% high and 13% for 53 coordination numbers. No formation energy or thermal conductivity was compared.", "properties": {"density": {"bar": "met", "least_change_taken_as_resolved": "12%"}, "Young's modulus": {"bar": "missed, with an error in a change of 21% (23% among films), against a bar of 11% and 64% for predicting no change", "least_change_taken_as_resolved": "26%"}, "refractive index": {"bar": "missed, with an error in a change of 4.1% among films, against a bar of 3.5% and 19% for predicting no change", "least_change_taken_as_resolved": "7%"}, "dielectric constant κ": {"bar": "missed, with an error in a change of 37% (45% among films), against a bar of 15% and 90% for predicting no change", "least_change_taken_as_resolved": "57%"}, "mean bond length": {"bar": "missed, with an error in a change of 2.7% among films, against a bar of 2% and 22% for predicting no change", "least_change_taken_as_resolved": "4%"}, "mean coordination number": {"bar": "missed, with an error in a change of 13% (15% among films), against a bar of 10% and 69% for predicting no change", "least_change_taken_as_resolved": "17%"}}}, "atoms_in_the_cell": {"Ga": 36, "Mg": 4, "O": 58}, "density_g_per_cm3": 5.098, "youngs_modulus_gpa": 121.265, "mean_coordination": 4.675, "mean_bond_length_angstrom": 1.918, "formation_energy_ev_per_atom": -2.081, "static_dielectric_constant": 10.562, "refractive_index": 1.875, "bulk_modulus_gpa": 102.101, "shear_modulus_gpa": 46.567, "electronic_dielectric_constant": 3.416, "hse06_gap_between_levels_at_gamma_ev": 3.291, "failures": [], "structure_from_the_learned_potential": {"cubic_cell_side_angstrom": 10.516, "positions_angstrom": {"Ga": [[7.265, 5.718, 2.893], [2.183, 3.688, 2.542], [9.332, 1.466, 9.904], [7.231, 9.423, 5.03], [6.759, 1.812, 9.083], [2.959, 8.812, 4.114], [4.697, 10.432, 10.166], [8.928, 6.214, 8.545], [4.052, 6.15, 6.124], [9.802, 5.592, 4.902], [4.941, 3.481, 3.85], [1.014, 5.919, 7.426], [8.4, 7.611, 1.131], [7.814, 1.538, 3.795], [5.845, 7.331, 10.218], [10.371, 8.998, 4.94], [0.494, 1.307, 3.91], [3.837, 0.96, 2.994], [8.771, 0.816, 6.883], [1.075, 1.357, 7.271], [5.585, 8.66, 7.178], [9.747, 3.609, 2.026], [2.171, 3.734, 5.615], [7.78, 9.269, 9.314], [7.249, 6.258, 5.993], [3.517, 2.545, 8.557], [2.207, 8.802, 7.172], [6.332, 1.956, 1.257], [3.208, 5.598, 9.372], [0.78, 6.682, 2.719], [3.103, 8.028, 0.813], [4.065, 6.263, 3.02], [0.792, 9.772, 1.869], [7.69, 4.41, 0.087], [1.523, 0.412, 9.863], [5.713, 1.525, 6.166]], "Mg": [[5.897, 4.576, 8.328], [6.022, 9.127, 2.328], [0.687, 3.738, 9.913], [0.539, 7.643, 9.925]], "O": [[0.672, 4.84, 5.977], [10.423, 1.26, 5.911], [2.501, 2.475, 6.96], [2.733, 3.841, 9.558], [7.057, 8.846, 0.509], [7.662, 1.136, 0.259], [3.674, 7.156, 4.596], [6.647, 7.98, 8.493], [9.455, 2.164, 3.234], [3.711, 4.52, 5.044], [8.956, 6.391, 6.703], [6.155, 3.19, 10.315], [7.226, 10.317, 3.467], [1.756, 10.341, 8.032], [4.59, 1.9, 4.798], [8.292, 2.161, 8.171], [3.882, 8.052, 7.071], [9.299, 3.315, 0.074], [1.71, 9.295, 5.425], [0.108, 5.424, 8.954], [2.01, 8.239, 2.578], [2.213, 6.669, 10.436], [2.42, 5.542, 2.592], [9.05, 10.375, 8.601], [0.954, 7.691, 7.848], [2.853, 5.549, 7.465], [6.452, 7.87, 5.607], [7.702, 4.928, 8.819], [5.081, 0.533, 1.386], [4.375, 8.645, 10.054], [3.317, 1.1, 9.722], [0.946, 3.365, 1.313], [1.537, 2.864, 4.137], [10.27, 7.678, 1.435], [7.976, 5.274, 4.608], [1.987, 0.567, 2.825], [3.821, 2.821, 2.471], [7.532, 1.7, 5.635], [6.048, 0.107, 8.952], [5.294, 2.564, 7.784], [0.067, 7.251, 4.448], [7.161, 6.234, 0.575], [10.345, 5.092, 3.136], [8.875, 9.583, 5.888], [0.567, 1.928, 8.972], [4.97, 5.845, 9.506], [5.713, 5.528, 6.651], [7.545, 7.545, 2.849], [8.031, 4.351, 1.937], [6.466, 2.504, 2.985], [9.057, 7.721, 9.635], [4.642, 7.509, 1.781], [6.01, 10.232, 6.319], [0.054, 0.484, 0.54], [4.38, 9.797, 3.593], [1.784, 9.275, 0.245], [5.51, 5.152, 3.228], [10.288, 10.08, 3.45]]}}, "structure_relaxed_by_dft": {"cubic_cell_side_angstrom": 10.481, "positions_angstrom": {"Ga": [[7.254, 5.701, 2.88], [2.188, 3.668, 2.512], [9.302, 1.471, 9.859], [7.199, 9.346, 4.983], [6.728, 1.812, 9.039], [2.954, 8.811, 4.103], [4.68, 10.391, 10.128], [8.879, 6.231, 8.53], [4.038, 6.141, 6.108], [9.773, 5.548, 4.87], [4.925, 3.477, 3.835], [0.965, 5.901, 7.39], [8.381, 7.631, 1.153], [7.8, 1.527, 3.774], [5.816, 7.308, 10.217], [10.333, 8.955, 4.951], [0.508, 1.281, 3.895], [3.836, 0.957, 2.997], [8.735, 0.817, 6.848], [1.083, 1.345, 7.237], [5.58, 8.622, 7.167], [9.718, 3.581, 2.003], [2.173, 3.72, 5.594], [7.746, 9.259, 9.29], [7.225, 6.198, 5.993], [3.505, 2.539, 8.535], [2.207, 8.772, 7.16], [6.29, 1.972, 1.254], [3.178, 5.591, 9.331], [0.806, 6.664, 2.712], [3.089, 8.008, 0.809], [4.066, 6.26, 3.005], [0.738, 9.694, 1.853], [7.665, 4.404, 0.087], [1.517, 0.427, 9.848], [5.683, 1.513, 6.132]], "Mg": [[5.862, 4.548, 8.329], [5.989, 9.137, 2.312], [0.686, 3.736, 9.87], [0.546, 7.64, 9.879]], "O": [[0.646, 4.783, 5.958], [10.389, 1.245, 5.878], [2.513, 2.46, 6.93], [2.711, 3.833, 9.527], [7.019, 8.841, 0.524], [7.624, 1.145, 0.251], [3.657, 7.146, 4.579], [6.649, 7.928, 8.479], [9.439, 2.149, 3.217], [3.707, 4.516, 5.012], [8.942, 6.388, 6.682], [6.114, 3.199, 10.268], [7.221, 10.274, 3.432], [1.788, 10.317, 8.019], [4.536, 1.882, 4.775], [8.269, 2.172, 8.135], [3.873, 8.0, 7.068], [9.272, 3.317, 0.056], [1.708, 9.288, 5.417], [0.092, 5.424, 8.948], [2.033, 8.208, 2.561], [2.184, 6.642, 10.419], [2.424, 5.522, 2.573], [9.032, 10.346, 8.565], [0.922, 7.681, 7.812], [2.813, 5.531, 7.428], [6.415, 7.806, 5.593], [7.663, 4.93, 8.784], [5.066, 0.518, 1.386], [4.345, 8.611, 9.987], [3.315, 1.115, 9.72], [0.952, 3.316, 1.287], [1.546, 2.848, 4.111], [10.254, 7.727, 1.459], [7.949, 5.219, 4.597], [1.994, 0.523, 2.829], [3.832, 2.814, 2.427], [7.503, 1.708, 5.612], [6.037, 0.084, 8.902], [5.278, 2.55, 7.757], [0.101, 7.209, 4.45], [7.16, 6.224, 0.607], [10.298, 5.087, 3.083], [8.827, 9.534, 5.882], [0.566, 1.931, 8.937], [4.945, 5.822, 9.495], [5.682, 5.478, 6.65], [7.543, 7.538, 2.882], [7.984, 4.298, 1.94], [6.433, 2.493, 2.994], [9.038, 7.726, 9.639], [4.663, 7.493, 1.746], [5.986, 10.185, 6.279], [0.027, 0.48, 0.548], [4.407, 9.758, 3.596], [1.772, 9.245, 0.229], [5.502, 5.145, 3.207], [10.237, 10.024, 3.448]]}}, "run_times": ["melt and quench on the learned potential PET-MAD-S 1.6 (with VASP's single points, to correct its pressure), 6 runs (98 to 103 atoms): 1,636 to 3,264 s each on 16 vCPUs (AMD EPYC, Intel Xeon).", "r²SCAN+rVV10 relaxation in VASP, 6 runs (98 to 103 atoms): 701 to 1,949 s each on 16 vCPUs (AMD EPYC, Intel Xeon).", "r²SCAN response to a field in VASP, 4 runs (98 to 103 atoms): 1,533 to 2,709 s each on 16 vCPUs (AMD EPYC, Intel Xeon).", "r²SCAN+rVV10 force constants in VASP, 4 runs (98 to 103 atoms): 1,010 to 1,537 s each on 16 vCPUs (AMD EPYC, Intel Xeon).", "r²SCAN+rVV10 elastic constants in VASP, 6 runs (98 to 103 atoms): 1,633 to 3,068 s each on 16 vCPUs (AMD EPYC, Intel Xeon).", "HSE06 levels in VASP, 4 runs (98 to 103 atoms): 323 to 637 s each on 16 vCPUs (AMD EPYC, Intel Xeon).", "r²SCAN optical spectrum in VASP, 4 runs (98 to 103 atoms): 1,470 to 1,870 s each on 16 vCPUs (AMD EPYC, Intel Xeon)."]}